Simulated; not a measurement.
{"formula": "Rb2KEuCl6", "space_group": "R-3m", "property": "band gap", "method": {"name": "HSE06, without phonons or spin–orbit coupling", "program": "dft", "known_error": "We have no test on trivalent europium, whose empty 4f level may set the gap, and in our tests on three chalcogenides of divalent europium, whose gaps start from 4f levels, HSE06 was 1 to 1.5 eV narrower than the measured gap."}, "notes": ["The least direct gap is taken within one spin.", "HSE06 with spin–orbit coupling isn't set up here for magnets.", "Spin–orbit coupling, which is left out, splits a partly filled f shell, and may change this gap markedly.", "Coordinates of k are in the reciprocal axes of the conventional cell.", "The remaining notes are on the crystal's structure and ground state.", "r²SCAN puts Eu's filled 4f levels too high, which narrows the gap of a compound of divalent Eu or closes it, and its volume can be 5% too small. It also binds trivalent Eu too weakly, by about 0.6 eV for each Eu atom beyond its usual error, in our test against measurement.", "r²SCAN+rVV10 can choose the wrong magnetic order, or give one to a crystal that really has none."], "caution": "The crystal's structure or ground state is in some doubt; see the notes after the results.", "structure": {"cell": {"a": 7.603, "c": 21.288}, "sites": [["Rb", "6c", 0, 0, 0.2188], ["K", "3a", 0, 0, 0], ["Eu", "3b", 0, 0, 0.5], ["Cl", "18h", 0.1649, 0.8351, 0.097]], "relaxed_in": "r²SCAN+rVV10", "starting_structure": "a calculated one from the Materials Project"}, "values": {"band_gap_eV": 2.68, "gap_type": "indirect", "valence_top_at": "Γ", "conduction_bottom_at": "zone-boundary point k = (0, 0, 1.5)", "least_direct_gap_eV": 2.72, "least_direct_gap_at": "zone-boundary point k = (0, 0, 1.5)", "band_gap_with_spin_orbit_eV": null}, "ground_state": {"method": "r²SCAN+rVV10", "program": "dft", "energy_above_hull_meV_per_atom": 74, "band_gap_eV": 0.47, "magnetic_order": "ferromagnetic", "kind_of_order_is_decided_in_this_method": false}, "notes_on_the_results": {"notes": ["Both edges belong to the majority spin.", "The remaining notes are on the crystal's structure and ground state.", "The crystal's relaxation moved far from the starting structure.", "The crystal's relaxation began in space group Fm-3m with 10 atoms in the primitive cell, and didn't keep that symmetry.", "Its Eu has a moment of about 6 μB, which marks it as trivalent, or nearly so. The real trivalent ion has no moment in its ground state, since its orbital moment, which is left out here, cancels its spin. r²SCAN+rVV10 also puts its one empty majority-spin 4f level at or just above the Fermi level, which closes any real gap or makes it far too narrow.", "The magnetic order is undecided, since the lowest states are too close to rank with confidence. The spins lie 7.6 Å or more apart and hardly couple, so they would be paramagnetic at all but the lowest temperatures."]}, "run_times": {"this_property": ["HSE06 single point with band energies (10 atoms, 25 k-points, bands at 3 k-points, spin-polarised): 41 s on 16 vCPUs (Intel Xeon)."]}}